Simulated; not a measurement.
{"material": "monolayer MoSSe (S side down) on NiAl(110)", "family": "contacts to monolayer semiconductors", "design": {"channel": "S-down-MoSSe", "contact": "NiAl", "face": null}, "system": "monolayer MoSSe (S side down) on NiAl(110)", "channel": "MoSSe (S side down)", "contact": "NiAl", "contact_structure": "B2", "contact_face": "(110)", "method": "One unstrained sheet on a slab of the contact, relaxed in r²SCAN+rVV10 by our DFT code, with 0.1 eV of Gaussian smearing, from a structure that the learned potential PET-MAD had chosen and relaxed. The free sheet's HSE06 band edges, with spin–orbit shifts from r²SCAN in VASP, are placed by the electrostatic potential at the sheet's innermost atoms. The values are the cells' weighted mean.", "check_against_measurements": {"summary": "Against published spectra of 18 monolayers on clean conductors (such as those of Bruix et al.), hole barriers were 0.20 eV off (root mean square, and 0.64 at worst), and the change from one channel to another 0.13 eV off, while three monolayer transistors' electron barriers (Xing et al. and Liu et al.) were 0.16 to 0.63 eV under the calculated ones. The change from one contact to another is much less sure: in those spectra it was 0.23 eV off, no better than predicting no change (0.20), and in devices, mostly of thicker flakes that were calculated as one sheet, it was 0.34 eV off against 0.42, a gain that rests on one laboratory's series, with only 5 of 14 large calculated changes measured at half their size or more. One more measured contact gave no result, as its relaxation didn't settle. A later comparison, with one spectrum each of MoSSe, WSSe, PtTe₂, phosphorene, arsenene and PbI₂ (such as that of Sakano et al.), was worse: their hole barriers were 0.38 eV off (0.73 for phosphorene), and a change of channel 0.41 eV, against 0.73 for predicting none. Beyond those, only the dichalcogenides of Mo and W, PtSe₂, InSe and GaSe were compared. The other properties, the metallic compounds and most of the other contacts weren't.", "properties": {"electron barrier": {"bar": "missed, with an error of 0.23 eV in a change of contact in spectra, against 0.20 for predicting no change, though it met the bar in devices and, over all the spectra, for a change of channel", "least_change_taken_as_resolved": "0.45 eV"}, "hole barrier": {"bar": "missed, with an error of 0.23 eV in a change of contact in spectra, against 0.20 for predicting no change, though it met the bar in devices and, over all the spectra, for a change of channel", "least_change_taken_as_resolved": "0.45 eV"}}, "failed": {"a barrier's change between two contacts, against spectra": "an error in a change of 0.23 eV, against a bar of 0.40 and 0.20 for predicting no change, though it beat that against devices"}}, "limits": "This is an ideal, clean and static contact to an undoped sheet, unlike a metal that is evaporated straight onto one. The free sheet's edges are moved rigidly, which leaves out the contact's screening of the gap and the mixing of their states. Barriers read from transistors can be far lower. Only pure Fe, Co and Ni have spin, and no charge density wave is looked for, though a contact's free top layer can relax into one. The sheet can shift one thin slab's work function by up to about 0.3 eV.", "notes": ["its edges are moved with the potential at its middle, so once carriers enter a band that lies on one side, the barriers can be off by about 0.3 eV"], "caution": "Some of these results are doubtful; see the notes after them.", "definitions": "The electron barrier is the sheet's conduction edge less the Fermi level, and the hole barrier the Fermi level less its valence edge. The spacing is between the two facing planes of atoms. The work of separation parts the two without letting either relax.", "free_sheet": {"structure": "Janus 2H", "lattice_A": [3.237, 3.237], "ionisation_energy_eV": 6.376, "electron_affinity_eV": 4.429}, "values": {"electron_barrier_eV": 0.507, "hole_barrier_eV": 1.44, "work_function_of_slab_underside_eV": 4.873, "vacuum_level_change_on_adding_sheet_eV": -0.655, "rigid_work_of_separation_J_per_m2": 0.876, "spacing_between_outer_planes_A": 2.333}, "cells": [{"contact_thickness": "5 planes", "contact_strains": [0.0013, -0.0189], "area_A2": 45.36, "weight": 0.5, "values": {"electron_barrier_eV": 0.502, "hole_barrier_eV": 1.445, "work_function_of_slab_underside_eV": 4.868, "vacuum_level_change_on_adding_sheet_eV": -0.655, "rigid_work_of_separation_J_per_m2": 0.889, "spacing_between_outer_planes_A": 2.337}, "largest_force_eV_per_A": 0.013, "structure_from_learned_potential": {"cell_A": [[0.0, 5.606, 0.0], [-8.092, -2.803, 0.0], [0.0, 0.0, 27.872]], "symbols": ["Mo", "S", "Se", "Mo", "S", "Se", "Mo", "S", "Se", "Mo", "S", "Se", "Mo", "S", "Se", "Al", "Al", "Al", "Al", "Ni", "Ni", "Ni", "Ni", "Al", "Al", "Al", "Al", "Ni", "Ni", "Ni", "Ni", "Al", "Al", "Al", "Al", "Ni", "Ni", "Ni", "Ni", "Al", "Al", "Al", "Al", "Ni", "Ni", "Ni", "Ni", "Al", "Al", "Al", "Al", "Ni", "Ni", "Ni", "Ni"], "positions_A": [[-10.832, 2.502, 19.184], [-10.781, 4.335, 17.591], [-10.847, 4.363, 20.87], [-7.623, 2.467, 19.153], [-7.591, 4.376, 17.673], [-7.61, 4.347, 20.853], [-9.237, 5.299, 19.179], [-9.29, 7.14, 17.604], [-9.225, 7.162, 20.872], [-4.359, 2.464, 19.146], [-4.378, 4.385, 17.681], [-4.37, 4.346, 20.848], [-5.993, 5.318, 19.18], [-5.999, 7.146, 17.585], [-5.989, 7.175, 20.855], [-0.004, 0.017, 15.178], [-4.054, -0.033, 15.209], [0.014, 2.778, 15.2], [-4.04, 2.827, 15.179], [-2.122, 1.404, 15.315], [-6.053, 1.426, 15.346], [-1.92, 4.198, 15.27], [-6.077, -1.422, 15.126], [-6.069, 2.803, 13.225], [-2.023, 0.0, 13.225], [-6.069, 0.0, 13.225], [-2.023, 2.803, 13.225], [0.0, 1.402, 13.16], [-4.046, 1.402, 13.16], [0.0, 4.204, 13.16], [-4.046, -1.402, 13.16], [-4.046, 2.803, 11.145], [0.0, 0.0, 11.145], [-4.046, 0.0, 11.145], [0.0, 2.803, 11.145], [-6.069, -1.402, 11.155], [-2.023, 1.402, 11.155], [-6.069, 1.402, 11.155], [-2.023, 4.204, 11.155], [-2.023, 2.803, 9.098], [-6.069, 2.803, 9.098], [-2.023, 0.0, 9.098], [-6.069, 0.0, 9.098], [-4.046, -1.402, 9.143], [0.0, 1.402, 9.143], [-4.046, 1.402, 9.143], [0.0, 4.204, 9.143], [-8.092, 0.0, 7.0], [-4.046, 2.803, 7.0], [-8.092, 2.803, 7.0], [-4.046, 0.0, 7.0], [-2.023, 4.204, 7.148], [-6.069, -1.402, 7.148], [-2.023, 1.402, 7.148], [-6.069, 1.402, 7.148]]}, "structure_after_dft": {"cell_A": [[0.0, 5.606, 0.0], [-8.092, -2.803, 0.0], [0.0, 0.0, 27.872]], "symbols": ["Mo", "S", "Se", "Mo", "S", "Se", "Mo", "S", "Se", "Mo", "S", "Se", "Mo", "S", "Se", "Al", "Al", "Al", "Al", "Ni", "Ni", "Ni", "Ni", "Al", "Al", "Al", "Al", "Ni", "Ni", "Ni", "Ni", "Al", "Al", "Al", "Al", "Ni", "Ni", "Ni", "Ni", "Al", "Al", "Al", "Al", "Ni", "Ni", "Ni", "Ni", "Al", "Al", "Al", "Al", "Ni", "Ni", "Ni", "Ni"], "positions_A": [[-10.867, 2.553, 19.149], [-10.795, 4.382, 17.549], [-10.884, 4.418, 20.837], [-7.662, 2.51, 19.099], [-7.632, 4.441, 17.605], [-7.642, 4.388, 20.815], [-9.276, 5.353, 19.147], [-9.353, 7.186, 17.547], [-9.26, 7.218, 20.836], [-4.391, 2.508, 19.098], [-4.414, 4.446, 17.611], [-4.41, 4.387, 20.815], [-6.027, 5.368, 19.141], [-6.031, 7.183, 17.544], [-6.027, 7.23, 20.808], [-0.001, 0.027, 15.174], [-4.057, -0.042, 15.215], [0.019, 2.766, 15.213], [-4.039, 2.833, 15.175], [-2.132, 1.407, 15.324], [-6.058, 1.43, 15.342], [-1.906, 4.208, 15.312], [-6.071, -1.424, 15.12], [-6.069, 2.803, 13.233], [-2.023, 0.0, 13.233], [-6.069, 0.0, 13.233], [-2.023, 2.803, 13.233], [0.0, 1.402, 13.18], [-4.046, 1.402, 13.18], [0.0, 4.204, 13.18], [-4.046, -1.402, 13.18], [-4.046, 2.803, 11.169], [0.0, 0.0, 11.169], [-4.046, 0.0, 11.169], [0.0, 2.803, 11.169], [-6.069, -1.402, 11.176], [-2.023, 1.402, 11.176], [-6.069, 1.402, 11.176], [-2.023, 4.204, 11.176], [-2.023, 2.803, 9.14], [-6.069, 2.803, 9.14], [-2.023, 0.0, 9.14], [-6.069, 0.0, 9.14], [-4.046, -1.402, 9.151], [0.0, 1.402, 9.151], [-4.046, 1.402, 9.151], [0.0, 4.204, 9.151], [-8.092, 0.0, 7.009], [-4.046, 2.803, 7.009], [-8.092, 2.803, 7.009], [-4.046, 0.0, 7.009], [-2.023, 4.204, 7.208], [-6.069, -1.402, 7.208], [-2.023, 1.402, 7.208], [-6.069, 1.402, 7.208]]}}, {"contact_thickness": "6 planes", "contact_strains": [0.0013, -0.0189], "area_A2": 45.36, "weight": 0.5, "values": {"electron_barrier_eV": 0.513, "hole_barrier_eV": 1.435, "work_function_of_slab_underside_eV": 4.878, "vacuum_level_change_on_adding_sheet_eV": -0.654, "rigid_work_of_separation_J_per_m2": 0.862, "spacing_between_outer_planes_A": 2.329}, "largest_force_eV_per_A": 0.013, "structure_from_learned_potential": {"cell_A": [[0.0, 5.606, 0.0], [-8.092, -2.803, 0.0], [0.0, 0.0, 29.909]], "symbols": ["Mo", "S", "Se", "Mo", "S", "Se", "Mo", "S", "Se", "Mo", "S", "Se", "Mo", "S", "Se", "Al", "Al", "Al", "Al", "Ni", "Ni", "Ni", "Ni", "Al", "Al", "Al", "Al", "Ni", "Ni", "Ni", "Ni", "Al", "Al", "Al", "Al", "Ni", "Ni", "Ni", "Ni", "Al", "Al", "Al", "Al", "Ni", "Ni", "Ni", "Ni", "Al", "Al", "Al", "Al", "Ni", "Ni", "Ni", "Ni", "Al", "Al", "Al", "Al", "Ni", "Ni", "Ni", "Ni"], "positions_A": [[-14.172, -0.283, 21.218], [-14.17, 1.544, 19.623], [-14.172, 1.574, 22.893], [-10.923, -0.302, 21.219], [-10.871, 1.537, 19.636], [-10.937, 1.562, 22.908], [-12.54, 2.471, 21.188], [-12.564, 4.385, 19.714], [-12.552, 4.351, 22.889], [-7.714, -0.334, 21.187], [-7.686, 1.582, 19.716], [-7.7, 1.547, 22.887], [-9.329, 2.505, 21.219], [-9.381, 4.34, 19.631], [-9.315, 4.365, 22.909], [0.013, -0.03, 17.246], [-4.039, 0.021, 17.22], [-0.002, 2.824, 17.219], [-4.056, 2.773, 17.245], [-1.916, 1.4, 17.337], [-6.066, 1.381, 17.165], [-2.123, 4.202, 17.333], [-6.068, -1.376, 17.387], [-6.069, 2.803, 15.268], [-2.023, 0.0, 15.268], [-6.069, 0.0, 15.268], [-2.023, 2.803, 15.268], [0.0, 1.402, 15.2], [-4.046, 1.402, 15.2], [0.0, 4.204, 15.2], [-4.046, -1.402, 15.2], [-4.046, 2.803, 13.182], [0.0, 0.0, 13.182], [-4.046, 0.0, 13.182], [0.0, 2.803, 13.182], [-6.069, -1.402, 13.206], [-2.023, 1.402, 13.206], [-6.069, 1.402, 13.206], [-2.023, 4.204, 13.206], [-2.023, 2.803, 11.158], [-6.069, 2.803, 11.158], [-2.023, 0.0, 11.158], [-6.069, 0.0, 11.158], [-4.046, -1.402, 11.139], [0.0, 1.402, 11.139], [-4.046, 1.402, 11.139], [0.0, 4.204, 11.139], [-8.092, 0.0, 9.092], [-4.046, 2.803, 9.092], [-8.092, 2.803, 9.092], [-4.046, 0.0, 9.092], [-2.023, 4.204, 9.146], [-6.069, -1.402, 9.146], [-2.023, 1.402, 9.146], [-6.069, 1.402, 9.146], [-6.069, 0.0, 7.0], [-2.023, 2.803, 7.0], [-6.069, 2.803, 7.0], [-2.023, 0.0, 7.0], [0.0, 4.204, 7.144], [-4.046, -1.402, 7.144], [0.0, 1.402, 7.144], [-4.046, 1.402, 7.144]]}, "structure_after_dft": {"cell_A": [[0.0, 5.606, 0.0], [-8.092, -2.803, 0.0], [0.0, 0.0, 29.909]], "symbols": ["Mo", "S", "Se", "Mo", "S", "Se", "Mo", "S", "Se", "Mo", "S", "Se", "Mo", "S", "Se", "Al", "Al", "Al", "Al", "Ni", "Ni", "Ni", "Ni", "Al", "Al", "Al", "Al", "Ni", "Ni", "Ni", "Ni", "Al", "Al", "Al", "Al", "Ni", "Ni", "Ni", "Ni", "Al", "Al", "Al", "Al", "Ni", "Ni", "Ni", "Ni", "Al", "Al", "Al", "Al", "Ni", "Ni", "Ni", "Ni", "Al", "Al", "Al", "Al", "Ni", "Ni", "Ni", "Ni"], "positions_A": [[-14.165, -0.234, 21.161], [-14.164, 1.582, 19.565], [-14.165, 1.629, 22.83], [-10.91, -0.246, 21.173], [-10.841, 1.584, 19.572], [-10.933, 1.618, 22.864], [-12.529, 2.512, 21.122], [-12.552, 4.45, 19.626], [-12.548, 4.393, 22.836], [-7.709, -0.29, 21.121], [-7.687, 1.648, 19.625], [-7.689, 1.589, 22.836], [-9.327, 2.556, 21.173], [-9.397, 4.386, 19.572], [-9.305, 4.421, 22.862], [0.016, -0.042, 17.257], [-4.044, 0.029, 17.218], [-0.003, 2.832, 17.217], [-4.064, 2.761, 17.255], [-1.908, 1.404, 17.331], [-6.07, 1.378, 17.137], [-2.139, 4.208, 17.33], [-6.069, -1.373, 17.358], [-6.069, 2.803, 15.264], [-2.023, 0.0, 15.264], [-6.069, 0.0, 15.264], [-2.023, 2.803, 15.264], [0.0, 1.402, 15.227], [-4.046, 1.402, 15.227], [0.0, 4.204, 15.227], [-4.046, -1.402, 15.227], [-4.046, 2.803, 13.205], [0.0, 0.0, 13.205], [-4.046, 0.0, 13.205], [0.0, 2.803, 13.205], [-6.069, -1.402, 13.223], [-2.023, 1.402, 13.223], [-6.069, 1.402, 13.223], [-2.023, 4.204, 13.223], [-2.023, 2.803, 11.181], [-6.069, 2.803, 11.181], [-2.023, 0.0, 11.181], [-6.069, 0.0, 11.181], [-4.046, -1.402, 11.166], [0.0, 1.402, 11.166], [-4.046, 1.402, 11.166], [0.0, 4.204, 11.166], [-8.092, 0.0, 9.138], [-4.046, 2.803, 9.138], [-8.092, 2.803, 9.138], [-4.046, 0.0, 9.138], [-2.023, 4.204, 9.154], [-6.069, -1.402, 9.154], [-2.023, 1.402, 9.154], [-6.069, 1.402, 9.154], [-6.069, 0.0, 7.01], [-2.023, 2.803, 7.01], [-6.069, 2.803, 7.01], [-2.023, 0.0, 7.01], [0.0, 4.204, 7.212], [-4.046, -1.402, 7.212], [0.0, 1.402, 7.212], [-4.046, 1.402, 7.212]]}}], "notes_on_the_results": {"notes": ["the sheet is polar, so its ionisation energy and affinity are those of the side that faces the contact; on the free sheet's far side the vacuum level differs from that side's by −0.74 eV, in r²SCAN", "some of the sheet's atoms lie about a bond's length from the contact's, so mixed states may lie in its gap"]}, "run_times": ["starting structure from the learned potential PET-MAD, 2 runs (55 to 63 atoms): 38 to 41 s each on 16 vCPUs (AMD EPYC).", "r²SCAN+rVV10 relaxation in our DFT code, 2 runs (55 to 63 atoms): 196 to 202 s each on 16 vCPUs (AMD EPYC).", "r²SCAN+rVV10 single point in our DFT code, 2 runs (55 to 63 atoms): 124 to 262 s each on 16 vCPUs (AMD EPYC).", "r²SCAN+rVV10 single points on the whole and its two parts in our DFT code, 2 runs (55 to 63 atoms): 178 to 189 s each on 16 vCPUs (AMD EPYC)."]}